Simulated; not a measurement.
{"formula": "SmCoGe", "space_group": "Pnma", "property": "phonon-limited electrical resistivity", "method": {"name": "An attempt at harmonic phonons and their coupling to the electrons by linear response in r²SCAN, without spin–orbit coupling, and then at the Boltzmann equation, whose result our own script scales to the converged plasma energy", "program": "our DFT code", "known_error": "In our tests it gave 0.35 to 1.6 times the measured resistivities of 37 compounds, and typically 0.85 times, but no crystal in those tests has 4f moments."}, "notes": ["Our DFT code relaxed the crystal again in r²SCAN, where its volume is 4.2% smaller and its atoms move by up to 0.11 Å. Linear response gave its harmonic phonons and their coupling to the electrons, on a mesh that stands for a supercell 11 Å wide. The electrons' smearing of 0.4 eV, with which the phonons were calculated, can hide a weak charge-density wave. For the sums over the Fermi surface, the phonons and their coupling were interpolated onto a much denser mesh.", "The 4f moments of Sm, which would scatter the carriers too, are left out.", "The remaining notes are on the crystal's structure and ground state.", "A real form can lie above another if it is made at high pressure or temperature. DFT can also misrank two forms, as r²SCAN puts rutile above anatase, and hcp Co above bcc.", "Sm is calculated as trivalent, with its 4f electrons held in the core, so their moment and levels are left out. Its PAW file is pslibrary's, regenerated with an added f projector that was set by agreement with VASP.", "r²SCAN puts the magnetic metals Cr, Fe and Co too low in energy beside many of their compounds, so one that has been made can seem unstable, most of all where that element is among its competing phases.", "A non-collinear magnetic order, of which none was calculated, may be lower.", "r²SCAN can give a metal moments that are too large, or that the real one lacks, and can choose the wrong order."], "caution": "Some of these results are doubtful; see the notes after them.", "values": {"resistivity_300K_microohm_cm": null}, "structure": {"cell": {"a": 7.238, "b": 4.389, "c": 6.997}, "sites": [["Sm", "4c", 0.026, 0.25, 0.1948], ["Co", "4c", 0.3491, 0.25, 0.929], ["Ge", "4c", 0.1955, 0.25, 0.6053]], "relaxed_in": "r²SCAN", "starting_structure": "a calculated one from the Materials Project"}, "ground_state": {"method": "r²SCAN", "program": "our DFT code", "energy_above_hull_meV_per_atom": 59, "magnetic_order_without_4f_moments": "antiferromagnetic"}, "notes_on_the_results": {"notes": ["No value is given. The ground state has moments, which a run in PBEsol didn't keep, and this calculation is of the crystal without them.", "The run's numbers follow all the same. They may be far off.", "By the Boltzmann equation, phonons give a perfect crystal 117 μΩ cm at 300 K, as the inverse of its mean conductivity. It is 175 along a, 130 along b and 82.0 along c.", "Carriers, in r²SCAN: a plasma energy of 1.62 eV, 0.45 states per eV per atom at the Fermi level, and a root mean square speed of 0.20 × 10⁶ m/s. The plasma energy is a root mean square over directions. It is 1.30 along a, 1.54 along b and 1.94 along c. The density of states is averaged over much less than 0.1 eV, and a mean over that range differs from it.", "Scattering: λ = 0.31, and λ_tr = 0.29 with each collision counted by how much it turns the current. Half of λ_tr comes from phonons under 17.1 meV. The lifetime, by Drude's formula, is 16.0 fs.", "In μΩ cm, the resistivity is 1207 λ_tr over the square of the plasma energy in eV, times 0.96 for how fully 300 K excites the phonons, and times 0.91 for the rest: the current favours the states that scatter least, and the bands change within kT of the Fermi level. With only the temperature and the phonons' excitation changed, as in Ziman's formula, it rises by 0.359% per K at 300 K, and falls to 18.9 μΩ cm at 77 K, where that formula errs high. Half of the resistivity at 77 K comes from phonons under 14.0 meV.", "The mean free path, weighted by the current, is 4.86 nm. A square wire 8 nm wide along c, the best of three directions at right angles, would have 111 μΩ cm, if its walls scatter every electron diffusely. Wires in other directions may differ: in our two tests on cubic metals, they gave up to 7% more in NiAl, and about twice as much in ReO₃.", "By Drude's formula, the resistivity is scaled from the plasma energy on the Fermi surface's mesh to the converged one. The mean free path isn't scaled, and its change with the mesh isn't given. With an eighth of the points on the mesh for the Fermi surface, the resistivity comes out within 1%, and the wire's differs by 1%. The full mesh's density of states is within 3% of the converged one. The phonons' own mesh wasn't refined. At q = (0.5, 0, 0), q = (0.5, 0, 0.5), q = (0.5, 0.5, 0) and q = (0.5, 0.5, 0.5) in the reciprocal axes of the cell that is given, where a distortion would double the primitive cell, the phonons are merely interpolated, so an instability there could be missed.", "The remaining notes are on the crystal's structure and ground state.", "Another structure of this formula, one built by analogy with a form of CeCoGe, in space group P4/nmm, lies 47 meV per atom below the crystal."]}, "run_times": {"this_property": ["Our DFT code, r²SCAN single point, 2 runs (12 atoms): 12 s (48 k-points) and 43 s (400 k-points) on 4 vCPUs (Intel Xeon).", "Our DFT code, r²SCAN relaxation (12 atoms, 200 k-points, 7 steps): 44 s on 4 vCPUs (Intel Xeon 6975P-C).", "Our DFT code, r²SCAN DFPT electron–phonon coupling with its ground state, Boltzmann resistivity and Eliashberg equations (12 atoms, 216 k-points, 8-point q-mesh, 4,096-point fine k- and q-mesh): 70 min on 60 vCPUs (Intel Xeon).", "Together these used 70 vCPU-hours."]}}